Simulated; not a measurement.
{"formula": "NaFeO2", "space_group": "Pna2_1", "property": "relaxed structure and ground state", "method": {"name": "rev-vdW-DF2", "program": "VASP 6.6.1", "in_general": "The crystal is relaxed with density functional theory in VASP, a plane-wave PAW code, using rev-vdW-DF2, a nonlocal van der Waals functional, with spin. DFT starts from a learned potential's guess (PET-MAD or PET-OMat) where that lies near the starting structure, and from the starting structure too where the guess goes far. A few collinear magnetic orders are tried wherever a moment survives, and the relaxation keeps the starting symmetry unless such an order lowers it. All this is at 0 K, for perfectly ordered crystals, without zero-point energy, spin–orbit coupling or a Hubbard U. VASP gives the energies, forces and stresses, and our own optimiser moves the atoms and the cell, with the stress corrected for the finite cutoff.", "caveats": ["This functional's exchange is a GGA's, which makes a magnetic insulator's gap far too narrow, or closes it. In our test rev-vdW-DF2 gave NiCl₂ 1.0 eV, where HSE06 gave 4.2."]}, "notes": ["This functional's exchange is a GGA's, which makes a magnetic insulator's gap far too narrow, or closes it. In our test rev-vdW-DF2 gave NiCl₂ 1.0 eV, where HSE06 gave 4.2."], "structure": {"cell": {"a": 5.679, "b": 7.026, "c": 5.412}, "sites": [["Na", "4a", 0.0798, 0.1226, 0], ["Fe", "4a", 0.0688, 0.6273, 0.0112], ["O", "4a", 0.0433, 0.5867, 0.3486], ["O", "4a", 0.1157, 0.1622, 0.4294]], "relaxed_in": "rev-vdW-DF2", "starting_structure": "a measured one from the Crystallography Open Database", "before_relaxation": {"space_group": "Pna2_1", "cell": {"a": 5.672, "b": 7.136, "c": 5.377}, "sites": [["Na", "4a", 0.084, 0.151, 0], ["Fe", "4a", 0.062, 0.63, 0.011], ["O", "4a", 0.043, 0.584, 0.35], ["O", "4a", 0.12, 0.153, 0.438]]}}, "values": {"volume_Å3_per_atom": 13.5, "density_g_per_cm3": 3.41, "formation_energy_eV_per_atom": -1.625, "band_gap_eV": 1.54, "least_direct_gap_eV": 1.56, "magnetic_order": "antiferromagnetic", "net_spin_moment_μB_per_formula_unit": 0.0, "largest_atomic_spin_moment_μB": 3.2}, "measured": ["Measured at an unlisted temperature: a = 5.672 Å, b = 7.136 Å and c = 5.377 Å (Bertaut et al., Journal de physique, 1964; COD 1008191). The relaxed volume is 0.8% smaller. In the measured cell, the relaxed fractional coordinates put every atom within 0.21 Å of its measured place."], "notes_on_the_results": {"notes": ["Relaxed NaFeO₂: space group Pna2_1, 16 atoms in the primitive cell, 13.50 Å³ per atom, 3.41 g/cm³", "Neighbours: Na has 4 O (2 at 2.31, 1 at 2.32 and 1 at 2.35 Å) [NaO₄ tetrahedron, angles 105 to 124°; 1 more O at 3.11 Å]. Fe has 4 O (2 at 1.85, 1 at 1.86 and 1 at 1.87 Å) [FeO₄ tetrahedron]. O1 has 2 Fe at 1.85 Å (128° apart) and 2 Na at 2.31 Å. O2 has 2 Fe at 1.86 and 1.87 Å (126° apart) and 2 Na at 2.32 and 2.35 Å. The shortest Na–Fe distance is 3.29 Å, Fe–Fe 3.32 Å and Na–Na 3.33 Å.", "DFT ends in this structure both from the starting structure and from a learned potential's guess.", "Formation energy: −1.625 eV per atom, from bcc Na (space group Im-3m), ferromagnetic bcc Fe (space group Im-3m) and O₂ molecules.", "Magnetism: antiferromagnetic, with no net moment. Spins are opposed in all of the Fe–Fe pairs at 3.33 Å. The spins form alternating (010) layers, 1.8 Å apart. The moments within atomic spheres, whose radii are about 0.4 of each atom's shortest bond and so grow with it, are Fe ±3.20 μB.", "This is the lowest state found from 14 collinear starts. On the structure relaxed from parallel spins, rougher runs with fewer k-points give the states these energies in meV per Fe, by the share of Fe–Fe pairs that are opposed: this order (all at 3.34 Å, all at 3.37 Å and all at 6.12 Å), −556; all at 3.34 Å, half at 3.37 Å and half at 6.12 Å, −437; half at 3.34 Å, all at 3.37 Å and none at 6.12 Å, −433; half at 3.34 Å, all at 3.37 Å and all at 6.12 Å, −433; parallel, 0. With each relaxed and with the full k-points, this state lies 617 meV per Fe below parallel spins. The list leaves out further states, from −307 up.", "Band gap (rev-vdW-DF2): 1.54 eV, indirect, from the zone-boundary point k = (0, 0.5, 0.5) to the zone-boundary point k = (0.5, 0.5, 0.5). The least direct gap is 1.56 eV, at the zone-boundary point k = (0.5, 0.5, 0.5). Here k is in the reciprocal axes of the conventional cell."]}, "run_times": {"this_calculation": ["VASP, rev-vdW-DF2 single point, 24 runs: from 50 s (16 atoms, 36 k-points, light settings) to 7.3 min (32 atoms, 24 k-points, spin-polarised, light settings) on 32 vCPUs, summing to 62 min.", "The learned potential PET-OMat, finite-difference Hessian to precondition DFT's relaxation, 3 runs (16 atoms): 10 to 11 s each on 4 vCPUs (AMD EPYC), summing to 31 s.", "VASP, rev-vdW-DF2 relaxation, 3 runs (16 atoms, spin-polarised): from 4.3 min (48 k-points, 3 steps) to 7.2 min (36 k-points, 6 steps) on 32 vCPUs (AMD EPYC), summing to 17 min.", "VASP, rev-vdW-DF2 single point with band energies (16 atoms, 96 k-points, bands at 165 k-points, spin-polarised): 10 min on 32 vCPUs (AMD EPYC).", "Together these used 48 vCPU-hours."]}}